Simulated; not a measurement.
{"formula": "TlCaMnBr6", "space_group": "P-3", "property": "electric field gradients and quadrupole couplings", "method": {"name": "r²SCAN+U+rVV10 (U = 1.7 eV on Mn)", "program": "dft", "known_error": "In our tests on 74 crystals, none a known magnet or with a U, 83 quadrupole couplings lay typically 10% from the measured ones, but small ones can be far off, and in four salts with nearly degenerate d orbitals Fe's Mössbauer splittings were mostly 1.6 to 3 times too large."}, "notes": ["The gradients are for atoms at rest. Vzz is the tensor's principal value of largest size. A coupling is the size of eQVzz/h, for the isotope's tabulated quadrupole moment Q (Stone, IAEA, INDC(NDS)-0833, 2021). A site's number counts its element's sites in the structure's order.", "Spin–orbit coupling is left out, which can move the gradients at and beside Tl. In our tests it moved some heavy elements' by next to nothing, and Bi's in Bi₂Se₃ by over half.", "We haven't compared a gradient at Tl1 and Tl2 with measurement, so the known error doesn't cover it.", "The gradients are those of the magnetic state, whose order, uneven filling of the orbitals or slight distortion can give a site a gradient or an asymmetry that the structure's symmetry forbids. Where it makes a site's atoms differ, the largest is given. An NQR line leaves out the hyperfine field of that order, which would split it.", "The remaining notes are on the crystal's structure and ground state.", "In our tests on five chlorides and bromides, the gap in r²SCAN with a U was up to 1.5 eV too narrow.", "r²SCAN+U+rVV10 can choose the wrong magnetic order, or give one to a crystal that really has none."], "caution": "Some of these results are doubtful; see the notes after them.", "structure": {"cell": {"a": 7.121, "c": 12.936}, "sites": [["Tl", "1a", 0, 0, 0], ["Tl", "1b", 0, 0, 0.5], ["Ca", "2d", "1/3", "2/3", 0.2311], ["Mn", "2d", "1/3", "2/3", 0.7461], ["Br", "6g", 0.009, 0.3777, 0.6432], ["Br", "6g", 0.0327, 0.6844, 0.8823]], "relaxed_in": "r²SCAN+U+rVV10 (U = 1.7 eV on Mn)", "starting_structure": "a calculated one from the Alexandria database"}, "values": {"sites": {"Tl1": {"Vzz_1e21_V_per_m2": 2.67, "asymmetry": 0.0}, "Tl2": {"Vzz_1e21_V_per_m2": -1.36, "asymmetry": 0.0}, "Ca": {"Vzz_1e21_V_per_m2": 0.67, "asymmetry": 0.0, "isotope": "43Ca", "quadrupole_coupling_size_MHz": 0.659, "highest_NQR_line_MHz": 0.141}, "Mn": {"Vzz_1e21_V_per_m2": 1.69, "asymmetry": 0.0, "isotope": "55Mn", "quadrupole_coupling_size_MHz": 13.5, "highest_NQR_line_MHz": 4.04}, "Br1": {"Vzz_1e21_V_per_m2": 14.5, "asymmetry": 0.93, "Vzz_axis": "at 14° to its shortest bond (to Mn)", "isotope": "79Br", "quadrupole_coupling_size_MHz": 108, "highest_NQR_line_MHz": 61.5}, "Br2": {"Vzz_1e21_V_per_m2": 31.0, "asymmetry": 0.55, "Vzz_axis": "towards a neighbouring Tl", "isotope": "79Br", "quadrupole_coupling_size_MHz": 232, "highest_NQR_line_MHz": 121}}}, "ground_state": {"method": "r²SCAN+U+rVV10", "program": "dft", "energy_above_hull_meV_per_atom": 63, "magnetic_order": "antiferromagnetic"}, "notes_on_the_results": {"notes": ["By Löwdin's projections, Br1's p orbital along the axis of Vzz holds 1.76 electrons, and the two across it 1.87 each on average; Br2's p orbital along the axis of Vzz holds 1.63 electrons, and the two across it 1.90 each on average. These counts move charge from anions to cations, so they compare only between sites with like neighbours, and to about 0.03 electron. In our tests such counts followed large changes of a gradient, but not always those of about 10%.", "Where the asymmetry is near 1, Vzz's sign and axis say little.", "The remaining notes are on the crystal's structure and ground state.", "The crystal's relaxation began in space group P-31c with 18 atoms in the primitive cell, and didn't keep that symmetry.", "Against the structure on which the magnetic orders were first compared, the lowest one's relaxation shifts atoms by up to 0.24 Å."]}, "run_times": {"this_property": ["r²SCAN+U+rVV10 single point with electric field gradients (36 atoms, 48 k-points, spin-polarised): 3.2 min on 16 vCPUs (Intel Xeon).", "r²SCAN+U+rVV10 single point (36 atoms, 48 k-points, spin-polarised): 4.0 min on 16 vCPUs (Intel Xeon).", "Together these used 1.9 vCPU-hours."]}}